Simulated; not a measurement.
{"subject": "A step of wet etching: the Zr–N bond of Zr(OH)₃–NHZr(OH)₃, attacked in water by HF₂⁻, with 3 further water molecules", "context": "The cluster is a free molecule that stands for one site of the oxidised surface of a nitride of Zr, with no lattice to hold it. A metal starts with at most four neighbours here, fewer than it has in many solids, and so may react far more easily than its film. Its levels include its uptake of water, which is taken to be fast, so they aren't like for like with a nonmetal's. It can take up only the case's own few waters, which it shares with any second metal, so it may still have too few. The etchant is met in buffered and dilute HF. Clusters and etchants are crossed systematically, so this needn't be a workable etch, and one step's rate isn't a film's etch rate.", "cluster_smiles": "[OH][Zr]([OH])([OH])[NH:2][Zr:1]([OH])([OH])[OH]", "etchant_smiles": "[F-:3].F", "numbered_atoms": "1 is the centre, 2 leaves it, and 3 or an atom like it attacks. Protons on N, O, S and halogens are free to move, so the names are of the starting forms.", "total_charge": -1, "method": {"search": "A learned potential (OrbMol-v2), with a correction for the solvent that we fitted to DFT, searched at random for the complexes, intermediates and saddles, with protons passing directly or by way of the other molecules. It kept only paths on which the named etchant breaks the named bond, though a water may bind the centre too, and which leave the cluster's other bonds whole. So an attack by another of the molecules, on another bond or on a capping group may be faster. It also left out structures with a further bridge to a metal, which can be much lower. Most of that search ran on a quicker network that we taught to copy the potential, which then refined the lowest. A second search tried more of the waters on each metal, and other ways of sharing them and their protons, at the minima and saddles of the likelier paths, and a third did so again at those that then seemed to decide the barrier. DFT converged those that seemed clearly lower, and ωB97M-V chose among them. B3LYP-D4 binds each of a metal's ligands about 10 kJ/mol more weakly than ωB97M-V. That, and its liking for H₃O⁺, were then allowed for in choosing those forms, the paths and the side wells. All structures are closed shells, so no path by way of radicals, or of the solid's own electrons and holes, was searched.", "structures_and_vibrations": "B3LYP-D4 in PySCF, in a C-PCM continuum of water with SMD's radii (but at least 2 Å for metals), then converged the lowest candidates, followed each saddle downhill to both its ends by relaxations in short steps, and gave the vibrations, by differences of its forces. Its basis is def2-SVP on H to F, and def2-TZVP on heavier atoms without the main groups' f functions, with diffuse functions on N, chalcogens and halogens. Every structure, vibration and energy here is from DFT or beyond. ", "energies": "Final energies are single points by PySCF, in the def2-TZVPD basis with density fitting, in SMD's continuum of water at 25 °C, with SMD18's radii for Br and I and at least 2 Å for each metal. Elements past Kr have def2's scalar-relativistic core potentials, and there is no other relativity, no spin–orbit coupling and no counterpoise correction. The second continuum is C-PCM, with 1.2 times the van der Waals radii (1.32 Å for H, and at least 2.4 Å for metals) and no surface tensions. The values in a vacuum are on the same structures. There most ions with two or more negative charges don't bind their last electrons, which only the basis holds in. CCSD(T) is a composite estimate of its basis limit in a vacuum, with ωB97M-V's solvation energy added: Hartree–Fock in quadruple zeta, MP2's correlation extrapolated from triple and quadruple zeta (both by PySCF), and Psi4's DLPNO-CCSD(T) less its local MP2 in triple zeta, with its normal cut-offs, but for a tight one on pairs and looser ones on triples. The bases are jun-cc-pV(n+d)Z for H, B to F and Al to Cl, cc-pwCVnZ for the d block, and aug-cc-pwCVnZ less its highest diffuse shell for the heavier p block, with core potentials from Cu on. The d block's outer cores and the heavier p block's d shells are correlated, and other cores are frozen. On 14 small reactions of ours, the local approximation was 0.014 eV (0.6% of their mean size) from canonical CCSD(T) on average, and at most 0.04 eV (3%), and bound every complex a little too weakly.", "charges_and_bond_orders": "Charges, Wiberg's bond orders (both in intrinsic atomic orbitals) and frontier levels are ωB97M-V's in SMD. Atoms are numbered by their lines in that point's own structure, and angles are in degrees.", "free_energies": "A free energy adds to each method's energy the zero-point and thermal terms of a rigid rotor and harmonic oscillator, with Grimme's free-rotor entropy for soft modes, at 1 mol/L. Each state is the lowest arrangement that was found for it, with no symmetry number or entropy of conformers, so values are for one bond. Changes of conformer and of hydrogen bonds, the moves of protons away from an intermediate's centre or within the reactants' and products' complexes, and a metal's uptake of water are all taken to be fast.", "barriers_and_rates": "The barrier is the largest rise in free energy along the path, from the separate reactants, their complex, or any intermediate that is reached before that rise's top. B3LYP-D4, with estimated thermal terms, judges which minima off the path are so reached. But where such a minimum seemed deep enough to raise the barrier, and its way in lay within about 30 kJ/mol of that top, ωB97M-V at 25 °C settles it for all methods. Every method's barrier is along the path that is lowest by ωB97M-V, which needn't be its own lowest. Rates are Eyring's, with no tunnelling or recrossing. The continuum is that of pure water at 25 °C at every temperature, which is a rough stand-in for a hot or concentrated bath, and its own entropy is counted in the energy. Bringing molecules together costs a gas's entropy here, so a barrier from the separate reactants probably grows too fast with temperature, by roughly 15 kJ/mol in 100 K, and these rates give no reliable activation energy."}, "known_errors": "These calculations missed their check against measurements, in every method. On 31 measured rates of molecules in water, ωB97M-V's barriers are 13 kJ/mol (17%) off on average, which is over a hundredfold in rate. It orders 49 of 53 clearly different pairs of molecules' rates rightly, but its differences are about as far off as the measured ones are large. Against 19 etch rates of Si, Ge and their compounds, each taken as one site's barrier, it's 27 kJ/mol (30%) off, and orders only 16 of 21 clear pairs rightly, so it doesn't predict selectivities. Its 22 activation energies are 30 kJ/mol (51%) too low on average. No molecule tested an oxidation, fluoride's attack on Si, or any bond of Si or Ge but Si–O, and nothing tested HfO₂, ZrO₂, a low-k film or any III–V compound but AlN. For metals, ωB97M-V's barriers are 15 kJ/mol (29%) too low on average for eight exchanges on dissolved Al and Ga. Against nine etch rates of metals' oxides they are 44 (54%) too low, and order only 8 of 14 clear pairs rightly. In our own tests, three new searches in place of the one, with an earlier and less thorough way of following them up, moved 102 barriers by 4 kJ/mol (6%) on average, 13 of them by over 10, and by at most 26. Converging and vibrating the structures again in a triple-zeta basis on every atom moved 21 smaller cases' barriers by 1.2 kJ/mol (1.4%) on average, and by at most 4. The forces leave out the grid's response. Adding it, on a finer grid, moved 34 structures' free energies by 0.3 kJ/mol on average (0.4% of a typical barrier), and by at most 3.", "separate_reactants": {"about": "The zero of every level is the cluster alone at 1 mol/L, and the etchant together with its waters at 1 mol/L, each in the continuum. The cluster's form has NH₂(Zr)(Zr) and O(Zr) in place of the named form's NH(Zr)(Zr) and OH(Zr), since none was found that is clearly lower by ωB97M-V. Its metal has taken up no more water there, so the other levels include any that it then binds. The etchant's waters are arranged as in a further search, for forms with fewer hydrogen bonds, whose softer vibrations lower the free energy. ", "cluster": {"centre": "Zr6", "centre's_charge": 1.72, "centre's_neighbours": [{"atoms": "Zr6–N5", "group": "NH₂(Zr), which leaves", "length_ang": 2.279, "bond_order": 0.47, "charge": -0.98, "hydrogen_bonds_accepted": 0}, {"atoms": "Zr6–O7", "group": "OH", "length_ang": 2.017, "bond_order": 0.82, "charge": -0.89, "hydrogen_bonds_accepted": 0, "angle_from_the_leaving_atom": 110}, {"atoms": "Zr6–O8", "group": "O", "length_ang": 1.844, "bond_order": 1.51, "charge": -0.93, "hydrogen_bonds_accepted": 1, "angle_from_the_leaving_atom": 101}, {"atoms": "Zr6–O9", "group": "OH", "length_ang": 2.02, "bond_order": 0.82, "charge": -0.89, "hydrogen_bonds_accepted": 0, "angle_from_the_leaving_atom": 112}], "highest_filled_eV": -10.32, "lowest_empty_eV": 0.493}, "etchant_with_its_waters": {"molecules": "HF₂⁻ + 3 H₂O", "highest_filled_eV": -11.33, "imaginary_modes_counted_as_real_per_cm": ["52i"]}}, "mechanism": "binding first: the metal takes a new group, beside its waters or in place of one, and the bond breaks afterwards", "lowest_path_found": [{"point": "the reactants' complex", "molecules": "Zr₂H₁₄NO₉⁺ + 2 F⁻", "free_energy_at_25_C_kJ_per_mol": {"ωB97M-V": -124.5, "PBE0-D3(BJ)": -106.5, "r²SCAN-D4": -126.1, "LC-ωPBE-D3(BJ)": -122.8, "ωB97M-V in C-PCM": -174.6}, "energy_without_thermal_terms_by_ωB97M-V_kJ_per_mol": -217.3, "centre": "Zr6", "centre's_charge": 1.78, "centre's_neighbours": [{"atoms": "Zr6–N5", "group": "NH₂(Zr), which leaves", "length_ang": 2.208, "bond_order": 0.58, "charge": -0.98, "hydrogen_bonds_accepted": 0}, {"atoms": "Zr6–O7", "group": "OH", "length_ang": 1.967, "bond_order": 0.96, "charge": -0.86, "hydrogen_bonds_accepted": 0, "angle_from_the_leaving_atom": 122}, {"atoms": "Zr6–O8", "group": "OH", "length_ang": 1.993, "bond_order": 0.9, "charge": -0.85, "hydrogen_bonds_accepted": 0, "angle_from_the_leaving_atom": 117}, {"atoms": "Zr6–O9", "group": "OH", "length_ang": 2.057, "bond_order": 0.71, "charge": -0.86, "hydrogen_bonds_accepted": 1, "angle_from_the_leaving_atom": 85}, {"atoms": "Zr6–O12", "group": "OH₂", "length_ang": 2.252, "bond_order": 0.37, "charge": -0.75, "hydrogen_bonds_accepted": 0, "angle_from_the_leaving_atom": 82}]}, {"point": "saddle 1", "what": "Between the two ends of its descents, Zr6–F11 forms.", "unstable_mode_per_cm": "112i", "that_mode_mostly_changes": ["Zr6–F11"], "free_energy_at_25_C_kJ_per_mol": {"ωB97M-V": -107.3, "PBE0-D3(BJ)": -82.7, "r²SCAN-D4": -107.9, "LC-ωPBE-D3(BJ)": -101.6, "ωB97M-V in C-PCM": -157.8}, "energy_without_thermal_terms_by_ωB97M-V_kJ_per_mol": -202.9, "centre": "Zr6", "centre's_charge": 1.75, "centre's_neighbours": [{"atoms": "Zr6–N5", "group": "NH₂(Zr), which leaves", "length_ang": 2.231, "bond_order": 0.53, "charge": -0.98, "hydrogen_bonds_accepted": 0}, {"atoms": "Zr6–O7", "group": "OH", "length_ang": 1.994, "bond_order": 0.89, "charge": -0.85, "hydrogen_bonds_accepted": 0, "angle_from_the_leaving_atom": 91}, {"atoms": "Zr6–O8", "group": "OH", "length_ang": 2.002, "bond_order": 0.88, "charge": -0.85, "hydrogen_bonds_accepted": 0, "angle_from_the_leaving_atom": 112}, {"atoms": "Zr6–O9", "group": "OH", "length_ang": 2.01, "bond_order": 0.84, "charge": -0.89, "hydrogen_bonds_accepted": 0, "angle_from_the_leaving_atom": 133}, {"atoms": "Zr6–F11", "group": "F", "length_ang": 3.011, "bond_order": 0.07, "charge": -0.69, "hydrogen_bonds_accepted": 3, "angle_from_the_leaving_atom": 82}, {"atoms": "Zr6–O13", "group": "OH₂", "length_ang": 2.274, "bond_order": 0.34, "charge": -0.74, "hydrogen_bonds_accepted": 0, "angle_from_the_leaving_atom": 81}]}, {"point": "intermediate 1", "what": "an intermediate with the bond whole, and a new group other than water on the metal", "molecules": "Zr₂H₁₄NO₉F + F⁻", "free_energy_at_25_C_kJ_per_mol": {"ωB97M-V": -170.8, "PBE0-D3(BJ)": -137.6, "r²SCAN-D4": -165.2, "LC-ωPBE-D3(BJ)": -162.8, "ωB97M-V in C-PCM": -233.9}, "energy_without_thermal_terms_by_ωB97M-V_kJ_per_mol": -273.6, "centre": "Zr6", "centre's_charge": 1.74, "centre's_neighbours": [{"atoms": "Zr6–N5", "group": "NH₂(Zr), which leaves", "length_ang": 2.261, "bond_order": 0.49, "charge": -0.99, "hydrogen_bonds_accepted": 0}, {"atoms": "Zr6–O7", "group": "OH₂", "length_ang": 2.291, "bond_order": 0.33, "charge": -0.76, "hydrogen_bonds_accepted": 0, "angle_from_the_leaving_atom": 82}, {"atoms": "Zr6–O8", "group": "OH₂", "length_ang": 2.299, "bond_order": 0.33, "charge": -0.76, "hydrogen_bonds_accepted": 0, "angle_from_the_leaving_atom": 82}, {"atoms": "Zr6–O9", "group": "OH", "length_ang": 1.992, "bond_order": 0.89, "charge": -0.85, "hydrogen_bonds_accepted": 0, "angle_from_the_leaving_atom": 95}, {"atoms": "Zr6–F10", "group": "F", "length_ang": 2.022, "bond_order": 0.62, "charge": -0.61, "hydrogen_bonds_accepted": 0, "angle_from_the_leaving_atom": 157}, {"atoms": "Zr6–O12", "group": "OH", "length_ang": 1.989, "bond_order": 0.9, "charge": -0.84, "hydrogen_bonds_accepted": 0, "angle_from_the_leaving_atom": 95}]}, {"point": "saddle 2", "what": "Between the two ends of its descents, Zr6–F11 forms.", "unstable_mode_per_cm": "124i", "that_mode_mostly_changes": ["Zr6–F11"], "free_energy_at_25_C_kJ_per_mol": {"ωB97M-V": -148.9, "PBE0-D3(BJ)": -119.5, "r²SCAN-D4": -146.1, "LC-ωPBE-D3(BJ)": -140.4, "ωB97M-V in C-PCM": -207.9}, "energy_without_thermal_terms_by_ωB97M-V_kJ_per_mol": -241.3, "centre": "Zr6", "centre's_charge": 1.78, "centre's_neighbours": [{"atoms": "Zr6–N5", "group": "NH₂(Zr), which leaves", "length_ang": 2.293, "bond_order": 0.45, "charge": -0.99, "hydrogen_bonds_accepted": 0}, {"atoms": "Zr6–O7", "group": "OH", "length_ang": 1.978, "bond_order": 0.93, "charge": -0.83, "hydrogen_bonds_accepted": 0, "angle_from_the_leaving_atom": 102}, {"atoms": "Zr6–O8", "group": "OH", "length_ang": 2.03, "bond_order": 0.81, "charge": -0.91, "hydrogen_bonds_accepted": 0, "angle_from_the_leaving_atom": 155}, {"atoms": "Zr6–O9", "group": "OH", "length_ang": 2.073, "bond_order": 0.66, "charge": -0.88, "hydrogen_bonds_accepted": 1, "angle_from_the_leaving_atom": 78}, {"atoms": "Zr6–F10", "group": "F", "length_ang": 2.035, "bond_order": 0.59, "charge": -0.61, "hydrogen_bonds_accepted": 1, "angle_from_the_leaving_atom": 81}, {"atoms": "Zr6–F11", "group": "F", "length_ang": 2.97, "bond_order": 0.08, "charge": -0.69, "hydrogen_bonds_accepted": 3, "angle_from_the_leaving_atom": 94}]}, {"point": "intermediate 2", "what": "an intermediate with the bond whole, and a new group other than water on the metal", "molecules": "Zr₂H₁₂NO₈F₂⁻ + H₂O", "free_energy_at_25_C_kJ_per_mol": {"ωB97M-V": -212.4, "PBE0-D3(BJ)": -176.7, "r²SCAN-D4": -203.1, "LC-ωPBE-D3(BJ)": -206.1, "ωB97M-V in C-PCM": -284.9}, "energy_without_thermal_terms_by_ωB97M-V_kJ_per_mol": -298.0, "centre": "Zr6", "centre's_charge": 1.8, "centre's_neighbours": [{"atoms": "Zr6–N5", "group": "NH₂(Zr), which leaves", "length_ang": 2.253, "bond_order": 0.5, "charge": -0.99, "hydrogen_bonds_accepted": 0}, {"atoms": "Zr6–O7", "group": "OH", "length_ang": 2.079, "bond_order": 0.64, "charge": -0.86, "hydrogen_bonds_accepted": 1, "angle_from_the_leaving_atom": 97}, {"atoms": "Zr6–O8", "group": "OH₂", "length_ang": 2.296, "bond_order": 0.33, "charge": -0.75, "hydrogen_bonds_accepted": 0, "angle_from_the_leaving_atom": 75}, {"atoms": "Zr6–O9", "group": "OH", "length_ang": 2.03, "bond_order": 0.78, "charge": -0.85, "hydrogen_bonds_accepted": 1, "angle_from_the_leaving_atom": 92}, {"atoms": "Zr6–F10", "group": "F", "length_ang": 2.026, "bond_order": 0.62, "charge": -0.61, "hydrogen_bonds_accepted": 0, "angle_from_the_leaving_atom": 157}, {"atoms": "Zr6–F11", "group": "F", "length_ang": 2.029, "bond_order": 0.61, "charge": -0.62, "hydrogen_bonds_accepted": 0, "angle_from_the_leaving_atom": 89}]}, {"point": "saddle 3", "what": "Between the two ends of its descents, Zr6–N5 breaks.", "unstable_mode_per_cm": "70i", "that_mode_mostly_changes": ["N5–Zr6"], "free_energy_at_25_C_kJ_per_mol": {"ωB97M-V": -147.4, "PBE0-D3(BJ)": -115.4, "r²SCAN-D4": -141.7, "LC-ωPBE-D3(BJ)": -134.4, "ωB97M-V in C-PCM": -208.6}, "energy_without_thermal_terms_by_ωB97M-V_kJ_per_mol": -231.9, "centre": "Zr6", "centre's_charge": 1.81, "centre's_neighbours": [{"atoms": "Zr6–N5", "group": "NH₂(Zr), which leaves", "length_ang": 3.46, "bond_order": 0.04, "charge": -0.96, "hydrogen_bonds_accepted": 0}, {"atoms": "Zr6–O7", "group": "OH", "length_ang": 1.993, "bond_order": 0.88, "charge": -0.86, "hydrogen_bonds_accepted": 0, "angle_from_the_leaving_atom": 173}, {"atoms": "Zr6–O8", "group": "OH", "length_ang": 2.08, "bond_order": 0.64, "charge": -0.87, "hydrogen_bonds_accepted": 1, "angle_from_the_leaving_atom": 74}, {"atoms": "Zr6–O9", "group": "OH", "length_ang": 2.023, "bond_order": 0.78, "charge": -0.89, "hydrogen_bonds_accepted": 0, "angle_from_the_leaving_atom": 66}, {"atoms": "Zr6–F10", "group": "F", "length_ang": 2.018, "bond_order": 0.62, "charge": -0.62, "hydrogen_bonds_accepted": 0, "angle_from_the_leaving_atom": 76}, {"atoms": "Zr6–F11", "group": "F", "length_ang": 2.047, "bond_order": 0.55, "charge": -0.61, "hydrogen_bonds_accepted": 1, "angle_from_the_leaving_atom": 90}]}, {"point": "the products' complex", "molecules": "ZrH₉NO₅ + ZrH₅O₄F₂⁻", "free_energy_at_25_C_kJ_per_mol": {"ωB97M-V": -271.6, "PBE0-D3(BJ)": -233.1, "r²SCAN-D4": -265.2, "LC-ωPBE-D3(BJ)": -263.2, "ωB97M-V in C-PCM": -342.9}, "energy_without_thermal_terms_by_ωB97M-V_kJ_per_mol": -353.0, "centre": "Zr6", "centre's_charge": 1.75, "centre's_neighbours": [{"atoms": "Zr6–N5", "group": "NH₃(Zr), which leaves", "length_ang": 6.61, "bond_order": 0, "charge": -0.81, "hydrogen_bonds_accepted": 0}, {"atoms": "Zr6–O7", "group": "OH", "length_ang": 2.029, "bond_order": 0.79, "charge": -0.9, "hydrogen_bonds_accepted": 0}, {"atoms": "Zr6–O8", "group": "OH", "length_ang": 2.116, "bond_order": 0.58, "charge": -0.87, "hydrogen_bonds_accepted": 1}, {"atoms": "Zr6–O9", "group": "OH₂", "length_ang": 2.311, "bond_order": 0.32, "charge": -0.74, "hydrogen_bonds_accepted": 0}, {"atoms": "Zr6–F10", "group": "F", "length_ang": 2.05, "bond_order": 0.55, "charge": -0.61, "hydrogen_bonds_accepted": 1}, {"atoms": "Zr6–F11", "group": "F", "length_ang": 2.028, "bond_order": 0.6, "charge": -0.63, "hydrogen_bonds_accepted": 0}, {"atoms": "Zr6–O13", "group": "OH", "length_ang": 2.043, "bond_order": 0.76, "charge": -0.91, "hydrogen_bonds_accepted": 0}]}], "barrier": {"at_25_C_kJ_per_mol": {"ωB97M-V": 65.0, "PBE0-D3(BJ)": 61.3, "r²SCAN-D4": 61.4, "LC-ωPBE-D3(BJ)": 71.7, "ωB97M-V in C-PCM": 76.3}, "range_over_the_methods_kJ_per_mol": 15.0, "that_range_as_percent_of_ωB97M-V's_barrier": 23, "by_ωB97M-V_it_runs": "from intermediate 2 to saddle 3", "its_parts_by_ωB97M-V_kJ_per_mol": {"energy_in_a_vacuum": 64.7, "the_continuum": 1.4, "zero_point_energy": -1.1, "thermal_enthalpy": -0.1, "minus_T_times_entropy": 0.0}, "the_same_rise_by_the_structures'_B3LYP-D4_kJ_per_mol": 65.5}, "rates": [{"celsius": 25, "barrier_by_ωB97M-V_kJ_per_mol": 65.0, "log10_of_the_rate_per_second_with_1_mol_per_L_of_etchant": {"ωB97M-V": 1.4, "PBE0-D3(BJ)": 2.1, "r²SCAN-D4": 2.0, "LC-ωPBE-D3(BJ)": 0.2, "ωB97M-V in C-PCM": -0.6}}, {"celsius": 80, "barrier_by_ωB97M-V_kJ_per_mol": 65.0, "log10_of_the_rate_per_second_with_1_mol_per_L_of_etchant": {"ωB97M-V": 3.2, "PBE0-D3(BJ)": 3.8, "r²SCAN-D4": 3.8, "LC-ωPBE-D3(BJ)": 2.3, "ωB97M-V in C-PCM": 1.6}}], "net_reaction": {"about": "That bond's reaction with the neutral reagent, between separate molecules in the continuum with no explicit water, each at 1 mol/L but for water, which is pure. The form of [OH][Zr]([OH])([OH])[NH][Zr]([OH])([OH])[OH] that is used has NH₂(Zr)(Zr) and O(Zr) in place of the named form's NH(Zr)(Zr) and OH(Zr), since none was found that is clearly lower by ωB97M-V. The form of [NH2][Zr]([OH])([OH])[OH] that is used has NH₃(Zr) and O(Zr) in place of the named form's NH₂(Zr) and OH(Zr), since none was found that is clearly lower by ωB97M-V. Against eight measured equilibria, ωB97M-V's net reactions are 28 kJ/mol (109%) too favourable for the four in which HF replaces a borate's OH, and 6 (47%) off on average for the rest. Against the NBS tables (Wagman et al., J. Phys. Chem. Ref. Data 11, Suppl. 2, 1982), ωB97M-V in SMD hydrates a lone HF 14 kJ/mol (43%) too weakly, and a water 4 kJ/mol (16%) too strongly, which by itself makes the side with HF too high.", "smiles": "F + [OH][Zr]([OH])([OH])[NH][Zr]([OH])([OH])[OH] >> [NH2][Zr]([OH])([OH])[OH] + [OH][Zr]([OH])([OH])[F]", "free_energy_at_25_C_kJ_per_mol": {"ωB97M-V": -130.4, "PBE0-D3(BJ)": -124.3, "r²SCAN-D4": -131.0, "LC-ωPBE-D3(BJ)": -132.1, "CCSD(T)": -128.6, "ωB97M-V in C-PCM": -132.8}, "energy_without_thermal_terms_by_ωB97M-V_kJ_per_mol": -114.0}, "other_saddles_or_held_points": {"about": "These are the structures' own B3LYP-D4 energies, with no thermal terms, above the reactants' complex. None is on the paths above.", "list": [{"between": ["the products' complex", "intermediate 1"], "is_a_saddle": false, "energy_kJ_per_mol": 29.2, "changing_bonds_ang": ["N–Zr 3.84"]}]}, "starts_in_the_search": 10528, "series": ["M(OH)₃–NHM(OH)₃, in which what changes is the element M", "Zr(OH)₃–NHZr(OH)₃ with each etchant"], "structures_ang": {"the separate cluster": ["O -0.404 -3.566 0.684", "Zr -0.203 -1.838 -0.260", "O 1.083 -1.861 -1.751", "O -1.962 -1.108 -0.717", "N 0.526 -0.231 1.050", "Zr 0.048 1.862 0.284", "O 1.466 2.462 -1.020", "O -1.546 1.562 -0.593", "O -0.195 3.187 1.789", "H 0.190 -4.330 0.630", "H 1.026 -1.439 -2.622", "H 0.091 -0.322 1.978", "H 1.539 -0.306 1.209", "H 1.348 2.499 -1.980", "H -1.959 -0.107 -0.762", "H -1.048 3.538 2.081"], "the reactants' complex": ["O -3.201 0.917 0.543", "Zr -1.628 -0.130 1.228", "O -2.378 -1.990 1.155", "O -1.869 0.271 3.201", "N -0.881 -0.190 -0.996", "Zr 1.102 0.536 -1.640", "O 2.622 0.664 -0.398", "O 1.417 0.738 -3.598", "O 0.352 2.404 -1.216", "F 1.959 0.848 2.126", "F 1.309 -2.932 0.223", "O 1.514 -1.669 -1.844", "O -0.297 1.746 1.305", "O 0.354 -1.097 1.642", "H -3.484 1.193 -0.338", "H -1.935 -2.829 1.339", "H -1.534 1.022 3.707", "H -1.007 -1.166 -1.283", "H 2.466 0.741 0.583", "H 2.283 0.810 -4.025", "H -0.384 2.803 -1.703", "H 1.432 -2.251 -0.975", "H 1.059 -2.148 -2.553", "H 0.746 -1.844 1.077", "H 0.609 1.526 1.683", "H -0.112 2.136 0.406", "H -1.593 0.338 -1.512", "H 1.081 -0.447 1.866"], "saddle 1": ["O -3.392 0.811 0.197", "Zr -1.763 0.018 1.090", "O -2.043 -1.934 0.759", "O -0.595 1.988 1.439", "N -0.657 0.303 -0.931", "Zr 1.518 0.144 -1.402", "O 1.650 2.120 -1.629", "O 1.844 -0.306 -3.325", "O 3.129 -0.308 -0.286", "F 0.481 -3.044 0.863", "F 1.789 1.250 1.385", "O -2.449 0.282 2.974", "O 1.009 -2.072 -1.339", "O 0.244 -0.722 1.890", "H -0.784 2.695 0.801", "H -1.267 -2.536 0.768", "H 0.410 1.826 1.403", "H -1.128 -0.374 -1.543", "H 1.207 2.786 -2.171", "H 1.972 0.397 -3.978", "H 3.035 0.171 0.562", "H -2.330 0.993 3.617", "H 0.356 -2.403 -1.973", "H 0.486 -1.629 1.536", "H 0.795 -2.514 -0.431", "H -3.554 0.919 -0.750", "H -0.958 1.221 -1.273", "H 0.997 -0.083 1.746"], "intermediate 1": ["O 0.708 -1.470 1.593", "Zr 1.620 0.178 0.693", "O 1.126 1.847 -0.470", "O 3.280 -0.649 -0.175", "N 0.596 -0.803 -1.148", "Zr -1.619 -0.800 -1.602", "O -1.744 -1.191 0.651", "O -1.432 1.368 -0.860", "O -1.415 -0.127 -3.466", "F -3.581 -0.401 -1.311", "F -2.242 1.160 1.601", "O -1.728 -2.755 -1.949", "O 0.204 1.231 2.237", "O 2.926 1.015 2.030", "H 0.690 -1.483 2.561", "H 1.278 2.712 -0.060", "H 4.150 -0.530 0.228", "H 1.057 -0.408 -1.974", "H -2.038 -0.355 1.117", "H -1.808 1.438 0.062", "H -1.335 0.742 -3.880", "H -0.787 1.229 2.022", "H -1.801 -3.568 -1.433", "H 3.890 0.996 1.960", "H 0.438 2.154 2.414", "H -0.848 -1.397 1.059", "H 0.885 -1.787 -1.137", "H -0.471 1.654 -0.765"], "saddle 2": ["O 0.657 -1.145 1.480", "Zr 2.061 0.132 0.159", "O 3.238 1.054 -1.180", "O 3.183 -1.549 0.246", "N 0.623 -0.612 -1.454", "Zr -1.613 -1.055 -1.211", "O -2.098 -1.747 -2.999", "O -3.376 -1.108 -0.205", "O -1.610 1.013 -1.352", "F -0.861 -2.698 -0.276", "F -1.655 -0.223 1.640", "O -0.843 2.074 2.460", "O 0.449 1.748 0.113", "O 2.566 1.129 1.846", "H -1.263 1.202 2.202", "H 3.457 0.835 -2.096", "H 2.994 -2.322 0.796", "H 0.696 0.051 -2.233", "H -2.363 -1.232 -3.775", "H -3.207 -0.797 0.705", "H -2.427 1.471 -1.104", "H -0.349 1.550 -0.466", "H -1.557 2.727 2.431", "H 2.012 1.681 2.414", "H 0.066 2.006 0.991", "H 0.428 -1.983 1.037", "H 1.055 -1.475 -1.802", "H -0.260 -0.726 1.634"], "intermediate 2": ["O 1.229 -1.461 0.772", "Zr 1.413 0.832 0.998", "O 1.655 2.837 0.947", "O 2.609 0.442 -0.664", "N -0.413 1.040 -0.423", "Zr -2.031 -0.451 -0.908", "O -1.077 -2.123 -0.123", "O -2.476 0.215 1.243", "O -1.238 -0.851 -2.734", "F -3.788 -1.437 -0.690", "F -3.162 1.081 -1.608", "O 1.564 -1.168 -2.631", "O -0.227 0.591 2.329", "O 2.705 0.525 2.529", "H 1.889 -1.839 0.171", "H 1.342 3.451 0.269", "H 3.036 1.205 -1.081", "H -0.892 1.874 -0.067", "H -1.498 -2.789 0.437", "H -1.602 0.349 1.785", "H -1.362 -0.265 -3.495", "H -3.053 -0.362 1.764", "H 0.589 -1.048 -2.625", "H 2.641 0.090 3.389", "H -0.071 0.282 3.232", "H 0.324 -1.781 0.427", "H -0.016 1.335 -1.322", "H 1.910 -0.572 -1.921"], "saddle 3": ["O -0.620 -1.217 -3.098", "Zr -0.859 -0.795 -1.117", "O -2.319 -2.157 -0.685", "O 0.284 0.944 -1.106", "N 0.635 -1.907 -0.200", "Zr 1.923 0.059 2.340", "O 2.827 0.993 3.851", "O -0.075 -0.256 2.828", "O 3.168 -0.171 0.763", "F 2.296 -1.834 2.932", "F 1.168 1.721 1.415", "O -1.048 2.761 -2.494", "O -2.607 0.638 -1.919", "O -1.702 0.163 0.854", "H 0.071 -1.815 -3.415", "H -2.922 -2.173 0.069", "H 0.577 1.321 -0.254", "H 0.509 -2.828 0.220", "H 3.761 1.250 3.850", "H -0.301 -1.089 3.268", "H 3.024 0.217 -0.112", "H -0.704 2.799 -3.399", "H -1.819 1.124 0.800", "H -0.426 2.149 -1.997", "H -3.168 0.280 -2.624", "H -2.210 1.478 -2.271", "H 1.625 -1.664 -0.151", "H -1.088 0.008 1.649"], "the products' complex": ["O 1.715 -0.061 -0.456", "Zr 0.355 -1.864 -0.920", "O -0.994 -0.331 -1.373", "O -0.166 -1.950 1.022", "N 1.069 -1.329 -3.184", "Zr -0.728 2.052 2.205", "O 0.369 2.870 3.704", "O 0.677 2.003 0.623", "O -2.000 1.032 0.567", "F 0.015 0.205 2.692", "F -1.278 3.857 1.461", "O 2.125 -2.867 -0.901", "O -2.474 1.820 3.241", "O -0.779 -3.385 -1.637", "H -0.946 0.247 -2.146", "H -1.600 0.492 -0.202", "H -0.100 -1.212 1.661", "H 1.700 -0.523 -3.200", "H 0.399 3.811 3.924", "H 2.552 -0.246 -0.005", "H -2.832 0.602 0.813", "H 0.294 -1.101 -3.812", "H 0.593 2.674 -0.069", "H -0.452 -4.254 -1.908", "H -3.339 1.521 2.931", "H 1.307 0.773 -0.012", "H 1.577 -2.103 -3.620", "H 2.941 -2.732 -1.399"]}, "run_times": ["search by a learned potential (OrbMol-v2) plus a model of solvation (28 atoms): 844 s on 32 vCPUs (Intel Xeon).", "convergence of saddles, with the descents to their ends, by B3LYP-D4 in C-PCM water, in PySCF, 8 runs (28 atoms): 450 to 2,186 s each on 16 vCPUs (AMD EPYC, Intel Xeon).", "relaxation of the lowest candidates by B3LYP-D4 in C-PCM water, in PySCF, 9 runs (28 atoms): 329 to 786 s each on 16 vCPUs (AMD EPYC, Intel Xeon).", "search by a learned potential (OrbMol-v2) plus a model of solvation, 10 runs (10 to 28 atoms): 28 to 2,217 s each on 16 vCPUs (AMD EPYC, Intel Xeon).", "vibrations by B3LYP-D4 in C-PCM water, in PySCF, 8 runs (28 atoms): 663 to 1,306 s each on 32 vCPUs (AMD EPYC).", "def2-TZVPD single points in PySCF, in four functionals in SMD water, and in ωB97M-V also in C-PCM and a vacuum, 14 runs (28 atoms): 730 to 1,266 s each on 8 vCPUs (AMD EPYC, Intel Xeon).", "relaxation of the lowest candidates by B3LYP-D4 in C-PCM water, in PySCF, 2 runs (16 atoms): 398 to 1,975 s each on 8 vCPUs (AMD EPYC).", "vibrations by B3LYP-D4 in C-PCM water, in PySCF, 2 runs (16 atoms): 328 to 450 s each on 16 vCPUs (AMD EPYC, Intel Xeon).", "def2-TZVPD single points in PySCF, in four functionals in SMD water, and in ωB97M-V also in C-PCM and a vacuum, 7 runs (2 to 16 atoms): 11 to 587 s each on 4 vCPUs (AMD EPYC, Intel Xeon).", "relaxation of the lowest candidates by B3LYP-D4 in C-PCM water, in PySCF, 7 runs (2 to 12 atoms): 12 to 132 s each on 4 vCPUs (AMD EPYC, Intel Xeon).", "vibrations by B3LYP-D4 in C-PCM water, in PySCF, 6 runs (2 to 12 atoms): 7 to 189 s each on 4 vCPUs (AMD EPYC, Intel Xeon).", "search by a learned potential (OrbMol-v2) plus a model of solvation, 3 runs (2 to 10 atoms): 11 to 240 s each on 4 vCPUs (AMD EPYC)."]}